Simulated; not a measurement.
{"formula": "Na2AgCuF6", "space_group": "P2_1/c", "property": "band gap", "method": {"name": "HSE06, without phonons or spin–orbit coupling", "program": "dft", "known_error": "In our tests on 44 magnetic insulators of 3d metals, HSE06 missed the measured gap, mostly an edge of absorption, by 0.7 eV on average, and was usually too wide."}, "notes": ["Whether the gap is direct is judged in the zone of the magnetic cell, which is twice as large as the crystal's primitive cell and folds its bands.", "HSE06 can hold up moments and open a false gap in a compound of more than divalent copper that is really a metal.", "The remaining notes are on the crystal's structure and ground state.", "r²SCAN can choose the wrong magnetic order, or give one to a crystal that really has none."], "values": {"band_gap_eV": 1.28, "gap_type": "indirect", "least_direct_gap_eV": 1.36}, "structure": {"cell": {"a": 5.468, "b": 5.8, "c": 9.55, "beta": 123.83}, "sites": [["Na", "4e", 0.2191, 0.056, 0.7365], ["Ag", "2a", 0, 0, 0], ["Cu", "2d", 0.5, 0, 0.5], ["F", "4e", 0.1642, 0.1751, 0.4554], ["F", "4e", 0.2507, 0.7317, 0.4129], ["F", "4e", 0.4049, 0.0764, 0.2801]], "relaxed_in": "r²SCAN", "starting_structure": "a calculated one from the Alexandria database"}, "ground_state": {"method": "r²SCAN", "program": "dft", "energy_above_hull_meV_per_atom": 0, "band_gap_eV": 0.5, "magnetic_order": "antiferromagnetic"}, "run_times": {"this_property": ["HSE06 single point with band energies (40 atoms, 18 k-points, bands at 11 k-points, spin-polarised): 3.8 min on 32 vCPUs (Intel Xeon)."]}}